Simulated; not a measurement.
{"formula": "Ag3GeP7", "space_group": "P2_1/m", "property": "lattice thermal conductivity", "of": {"temperature_K": 600}, "method": {"name": "the phonons' Boltzmann equation with three-phonon, four-phonon and isotope scattering, and wave-like tunnelling between branches, on forces from r²SCAN", "program": "The DFT code, phono3py 4.13 and FourPhonon 1.3, with our own scripts for the force constants", "known_error": "In our test of r²SCAN near 300 K on 7 crystals with such strongly damped phonons, it was typically a factor of 1.4 from the measured value, and mostly too low."}, "notes": ["The crystal is taken as perfectly ordered, and any mixing of its elements on one kind of site, as in a solid solution, would usually lower the conductivity, and greatly if their masses differ widely.", "The conductivity is a mean over directions, for the perfect lattice as it is at 0 K, whether or not that survives to this temperature.", "The force constants were fitted to the forces in 70 randomly displaced supercells, with Born charges found by perturbation theory with r²SCAN.", "The strongest bonds set the cubic forces' share, which says little of a loosely held atom.", "The carriers' medians are weighted by the heat that each mode carries, and that of the free path needn't be the product of the other two. These medians follow whichever modes still carry the heat, so more scattering can raise them.", "Branches are counted from the lowest at each wavevector.", "The phonons' mesh has 315 wavevectors, and a listed mode's share of the heat is that of all its equivalent wavevectors together. The modes nearest Γ also stand for the longer waves that the mesh misses, so their shares, and those of the lowest frequencies, depend on the mesh. The four-phonon rates are sampled at random, so the lifetime and share of a mode that is scattered mostly that way can be far off.", "Tunnelling between branches is in the conductivity, and is left out of the shares of the heat and of the medians.", "An element's sites are numbered in the order in which the structure lists them.", "Wavevectors q are in the reciprocal axes of the conventional cell."], "caution": "Some of these results are doubtful; see the notes after them.", "values": {"conductivity_W_per_m_K": 1.2, "conductivity_by_axis_W_per_m_K": {"a": 1.3, "b": 1.2, "c": 1.0}, "isotopically_pure_conductivity_W_per_m_K": 1.2, "conductivity_in_100_nm_grains_W_per_m_K": 0.9, "conductivity_by_axis_within_one_100_nm_grain_W_per_m_K": {"a": 0.97, "b": 0.97, "c": 0.78}, "frequency_below_which_heat_is_carried_in_100_nm_grains_cm-1": {"50%": 40, "90%": 123}, "percent_of_heat_by_the_lowest_three_branches_in_100_nm_grains": 75, "lattice_thermal_diffusivity_mm2_per_s": 0.56, "isochoric_heat_capacity_MJ_per_m3_K": 2.08, "heat_carriers": {"median_free_path_nm": 24, "median_speed_km_per_s": 2.5, "median_lifetime_ps": 9.7, "percent_of_heat_capacity_that_carries_half_the_heat": 0.34}, "frequency_below_which_heat_is_carried_cm-1": {"50%": 35, "90%": 104}, "percent_of_heat_by_frequency_cm-1": {"0 to 20": 15, "20 to 40": 45, "40 to 60": 23, "60 to 80": 3, "80 to 100": 3, "100 to 120": 4, "120 to 140": 2, "140 to 160": 1, "160 to 180": 0, "over 180": 5}, "percent_of_heat_by_branch": {"1": 37, "2": 26, "3": 18, "4": 1, "5": 1, "6": 0, "7 to 66": 16}, "modes_that_carry_the_most_heat": [{"branch": 1, "at": "q = (0, 1/5, 1/7)", "equivalent_wavevectors": 4, "frequency_cm-1": 23, "speed_km_per_s": 3.0, "lifetime_ps": 22, "percent_of_heat": 4.1}, {"branch": 3, "at": "q = (0, 1/5, 0)", "equivalent_wavevectors": 2, "frequency_cm-1": 31, "speed_km_per_s": 4.8, "lifetime_ps": 15, "percent_of_heat": 3.6}, {"branch": 3, "at": "q = (1/9, 0, 0)", "equivalent_wavevectors": 2, "frequency_cm-1": 33, "speed_km_per_s": 5.0, "lifetime_ps": 14, "percent_of_heat": 3.5}, {"branch": 2, "at": "q = (1/9, 0, 0)", "equivalent_wavevectors": 2, "frequency_cm-1": 18, "speed_km_per_s": 2.9, "lifetime_ps": 40, "percent_of_heat": 3.4}, {"branch": 1, "at": "q = (1/9, 0, 0)", "equivalent_wavevectors": 2, "frequency_cm-1": 15, "speed_km_per_s": 2.8, "lifetime_ps": 36, "percent_of_heat": 3.0}, {"branch": 1, "at": "q = (1/9, 1/5, 0)", "equivalent_wavevectors": 4, "frequency_cm-1": 21, "speed_km_per_s": 3.0, "lifetime_ps": 17, "percent_of_heat": 2.9}, {"branch": 1, "at": "q = (0, 0, 1/7)", "equivalent_wavevectors": 2, "frequency_cm-1": 16, "speed_km_per_s": 2.2, "lifetime_ps": 46, "percent_of_heat": 2.9}, {"branch": 3, "at": "q = (0, 0, 1/7)", "equivalent_wavevectors": 2, "frequency_cm-1": 41, "speed_km_per_s": 4.8, "lifetime_ps": 8.2, "percent_of_heat": 2.6}], "heat_capacity_weighted_anharmonic_linewidth_percent_of_frequency": 4.8, "cubic_forces_at_classical_thermal_displacements_percent_of_harmonic": 25, "four_phonon_percent_of_heat_carrying_phonons_scattering": 17, "tunnelling_percent_of_conductivity": 17}, "structure": {"cell": {"a": 6.26, "b": 11.015, "c": 6.412, "beta": 107.21}, "sites": [["Ag", "2e", 0.0788, 0.25, 0.3205], ["Ag", "4f", 0.3053, 0.6101, 0.6877], ["Ge", "2e", 0.6939, 0.25, 0.9498], ["P", "2e", 0.2939, 0.25, 0.7308], ["P", "4f", 0.1701, 0.0814, 0.8396], ["P", "4f", 0.1969, 0.5993, 0.279], ["P", "4f", 0.2811, 0.0834, 0.1962]], "relaxed_in": "r²SCAN", "starting_structure": "a guess, made by putting other elements into another crystal's structure, and relaxing or resizing it with learned potentials"}, "ground_state": {"method": "r²SCAN", "program": "dft", "energy_above_hull_meV_per_atom": 0, "magnetic_order": "none"}, "notes_on_the_results": {"notes": ["The conductivity would be 22% higher without four-phonon scattering, and unchanged in the relaxation-time approximation.", "Our own correction for the longest sound waves, which phono3py's mesh samples poorly, gives 17% of the conductivity.", "The grains' walls are taken to scatter every phonon. The conductivity in grains includes 0.19 W/(m K) of tunnelling, which was calculated again with the walls' scattering added to the modes' widths. The values by axis within one grain include tunnelling.", "Tunnelling isn't calculated again for the mean values without four-phonon scattering and with one isotope of each element, but is held at 0.19 W/(m K).", "By the fitted force constants, the lowest optical mode at Γ is 54 cm⁻¹, with 91% of its kinetic energy on Ag (57% on Ag1 and 34% on Ag2); and the lowest mode of the waves that double the cell, at q = (0, 1/2, 0), is 34 cm⁻¹, with 59% of its kinetic energy on Ag (36% on Ag2 and 23% on Ag1), 31% on P and 10% on Ge. Under 40 cm⁻¹ the fit can be off by tens of cm⁻¹, and can hide a weak instability. A mode can be low because its atoms are heavy, so these shares needn't show which atom is held most loosely.", "At 600 K its phonons are strongly damped. Heat then also shifts their frequencies, which is left out, and can change the value by a third or more.", "A separate calculation of its harmonic spectrum, by frozen waves, found no imaginary mode at its own wavevectors.", "The remaining notes are on the crystal's structure and ground state.", "In r²SCAN, a gap as narrow as this crystal's is often half the real one, or less."]}, "run_times": {"this_property": ["Drawing of randomly displaced supercells: 2 s on 4 vCPUs (Intel Xeon).", "r²SCAN single point, 74 runs: from 21 s (66 atoms, 12 k-points) to 4.9 min (110 atoms, 48 k-points) on 16 vCPUs, summing to 97 min.", "r²SCAN DFPT permittivity and Born charges with their ground state (22 atoms, 108 k-points, further k-points of its own for the field's response): 5.5 min on 16 vCPUs (Intel Xeon).", "phono3py and FourPhonon, phonon Boltzmann transport with three-phonon scattering and randomly sampled four-phonon processes, after a fit of force constants to given forces (22 atoms, 315 three-phonon q-points): 6.4 min on 16 vCPUs (AMD EPYC).", "Together these used 29 vCPU-hours."]}}